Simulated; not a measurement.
{"formula": "Sc3Ta3Ru10B4", "space_group": "Amm2", "property": "Mössbauer parameters", "of": {"nucleus": "99Ru"}, "method": {"name": "r²SCAN", "program": "dft", "known_error": "In our tests its isomer shifts missed 11 measured ones by 0.06 mm/s on average, of a range of 1.9."}, "notes": ["The parameters are for atoms at rest. Velocities are for the γ ray of 89.4 keV. The coupling is eQVzz, for the excited level's tabulated quadrupole moment Q of +231 mb (Stone, IAEA, INDC(NDS)-0833, 2021). A site's number counts its element's sites in the structure's order.", "The isomer shift is against Ru metal, from the density at the nucleus by a straight line that is fitted to the measured shifts of 11 sites. Four of those are complex ions, which we calculated in salts of our own choice. We haven't compared this nucleus's calculated couplings with measured ones.", "Spin–orbit coupling is left out, which can move the gradients at and beside Ta. In our tests it moved some heavy elements' by next to nothing, and Bi's in Bi₂Se₃ by over half.", "Where the asymmetry is near 1, the signs and Vzz's axis say little."], "values": {"sites": {"Ru1": {"isomer_shift_mm_per_s": -0.13, "quadrupole_coupling_mm_per_s": -0.64, "Vzz_1e21_V_per_m2": -8.27, "asymmetry": 0.69, "Vzz_axis": "along c"}, "Ru2": {"isomer_shift_mm_per_s": -0.12, "quadrupole_coupling_mm_per_s": -0.66, "Vzz_1e21_V_per_m2": -8.49, "asymmetry": 0.32, "Vzz_axis": "along b"}, "Ru3": {"isomer_shift_mm_per_s": -0.12, "quadrupole_coupling_mm_per_s": -0.32, "Vzz_1e21_V_per_m2": -4.13, "asymmetry": 0.4, "Vzz_axis": "at 49° to its shortest bond (to B)"}, "Ru4": {"isomer_shift_mm_per_s": -0.14, "quadrupole_coupling_mm_per_s": -0.2, "Vzz_1e21_V_per_m2": -2.63, "asymmetry": 0.14, "Vzz_axis": "at 44° to its shortest bond (to B)"}, "Ru5": {"isomer_shift_mm_per_s": -0.14, "quadrupole_coupling_mm_per_s": 0.25, "Vzz_1e21_V_per_m2": 3.2, "asymmetry": 0.84, "Vzz_axis": "along a"}, "Ru6": {"isomer_shift_mm_per_s": -0.15, "quadrupole_coupling_mm_per_s": -0.11, "Vzz_1e21_V_per_m2": -1.44, "asymmetry": 0.27, "Vzz_axis": "at 47° to its shortest bond (to B)"}}, "mean_isomer_shift_mm_per_s": -0.14}, "structure": {"cell": {"a": 3.054, "b": 13.292, "c": 13.306}, "sites": [["Sc", "2a", 0, 0, 0], ["Sc", "4d", 0, 0.1747, 0.3242], ["Ta", "2a", 0, 0, 0.6503], ["Ta", "4d", 0, 0.2479, 0.0734], ["Ru", "2b", 0.5, 0, 0.3271], ["Ru", "2b", 0.5, 0, 0.8196], ["Ru", "4e", 0.5, 0.1025, 0.5081], ["Ru", "4e", 0.5, 0.1055, 0.1485], ["Ru", "4e", 0.5, 0.1727, 0.7153], ["Ru", "4e", 0.5, 0.1765, 0.9287], ["B", "2a", 0, 0, 0.2047], ["B", "2a", 0, 0, 0.4454], ["B", "4d", 0, 0.1224, 0.8237]], "relaxed_in": "r²SCAN", "starting_structure": "a guess, made by putting other elements into another crystal's structure, and relaxing or resizing it with learned potentials"}, "ground_state": {"method": "r²SCAN", "program": "dft", "energy_above_hull_meV_per_atom": 3, "magnetic_order": "none"}, "notes_on_the_results": {"notes": ["At Ru4, a coarser mesh of k-points changes the quadrupole coupling by 0.03 mm/s.", "At Ru5, a coarser mesh of k-points changes the quadrupole coupling by 0.02 mm/s.", "At Ru6, a coarser mesh of k-points changes the quadrupole coupling by 0.02 mm/s.", "By Löwdin's projections, Ru1's d orbitals hold 7.33 electrons, and dxy + dx²−y² − (dxz + dyz)/2 − dz² is +0.23, with z along the axis of Vzz; Ru2's d orbitals hold 7.27 electrons, and dxy + dx²−y² − (dxz + dyz)/2 − dz² is +0.12, with z along the axis of Vzz; Ru3's d orbitals hold 7.31 electrons, and dxy + dx²−y² − (dxz + dyz)/2 − dz² is +0.05, with z along the axis of Vzz. These counts move charge from anions to cations, so they compare only between sites with like neighbours, and to about 0.03 electron. A positive imbalance makes Vzz more positive, but uneven p orbitals, which aren't counted, often outweigh it."]}, "run_times": {"this_property": ["r²SCAN single point with electric field gradients, 2 runs (20 atoms): 59 s (704 k-points) and 61 s (324 k-points) on 16 vCPUs (Intel Xeon).", "r²SCAN single point (20 atoms, 324 k-points): 62 s on 16 vCPUs (Intel Xeon).", "Together these used 49 vCPU-minutes."]}}